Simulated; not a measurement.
{"formula": "HTeO3", "space_group": "Pna2_1", "property": "point defect", "of": {"defect": "F on O's site", "site": ["O", "4a", 0.0492, 0.546, 0.4057]}, "method": {"name": "HSE06 supercell at one k-point, with the atoms held where r²SCAN+rVV10 left them after a search in PBEsol, and corrected for its size", "program": "VASP 6.6.1, with our DFT code for the band gap and the permittivities, and pydefect 0.10.1 for the correction"}, "notes": ["VASP then ran HSE06 on four of the defect's structures and on the perfect cell, with the atoms held. Those are the states that were stable in r²SCAN or might become so, and the hybrid hasn't tested any other charge. The valence-band top is the perfect cell's highest level, moved by r²SCAN's step from its k-point to the true top, and the gap of 4.0 eV is HSE06's by our DFT code. These values leave out spin–orbit coupling, which hardly changes the ground state's gap.", "Only the nearest neighbours are listed, so longer bonds may be left out.", "The remaining notes are on the crystal's structure and ground state.", "The gap in r²SCAN+rVV10 is typically 20 to 30% too narrow, by our tests."], "caution": "Some of these results are doubtful; see the notes after them.", "values": {"host_band_gap_eV": 3.96, "stable_charges": [1, -1], "transition_levels": [{"charges": "+1/-1", "above_valence_band_eV": 2.55, "below_conduction_band_eV": 1.41}]}, "structure": {"cell": {"a": 12.017, "b": 8.018, "c": 4.726}, "sites": [["H", "4a", 0.2224, 0.1145, 0], ["H", "4a", 0.2495, 0.385, 0.1966], ["Te", "4a", 0.0603, 0.6404, 0.0437], ["Te", "4a", 0.1104, 0.0343, 0.4099], ["O", "4a", 0.0152, 0.9073, 0.6687], ["O", "4a", 0.0492, 0.546, 0.4057], ["O", "4a", 0.0762, 0.2349, 0.6123], ["O", "4a", 0.1484, 0.838, 0.2204], ["O", "4a", 0.209, 0.1693, 0.1837], ["O", "4a", 0.2323, 0.0048, 0.6764]], "relaxed_in": "r²SCAN+rVV10", "starting_structure": "a calculated one from the Materials Project"}, "ground_state": {"method": "r²SCAN+rVV10", "program": "our DFT code", "energy_above_hull_meV_per_atom": 0, "magnetic_order": "none"}, "notes_on_the_results": {"notes": ["Charges from +1 to −1 were calculated, in a supercell of 80 atoms whose images lie 9.3 Å apart. There, at one mean-value k-point, away from Γ, VASP relaxed 13 defect structures with PBEsol, and then, with r²SCAN+rVV10, the best at each charge that the defect held. A relaxation stops, often at its first step in the second functional, once it is predicted to gain under 4 meV more in the first or 8 meV in the second, and that gain is counted. One that runs out of steps may have up to 50 meV left. The size correction (after Kumagai and Oba) uses a static permittivity of 9.2 to 14.8 by axis. Of three sites it is on the one that is lowest at a charge of +1, by 0.16 and 0.17 eV in PBEsol. Its other charges were started only there, and on another site its levels may differ. Of the six sites that O has, only three were calculated.", "As the Fermi level rises through the gap, the defect's charge goes from +1 to −1. (+1/−1) lies 2.55 eV above the valence-band top and 1.41 eV below the conduction-band bottom. It takes more than one electron at once (negative U), and there the charge 0 lies 0.27 eV higher.", "Counting from the valence-band top, the study from r²SCAN+rVV10's energies, in the same gap, has (+1/0) at 2.33 eV; (0/−1) unsettled at 2.72 eV. That study's energy at a charge of 0 isn't plain r²SCAN's, whose self-interaction tends to spread a carrier. The trapped electron's energy is taken from its orbital, as calculated in the same structure without that carrier. Not all of that study's levels are settled.", "At a charge of +1, it has 1 Te at 1.94 Å, where O had 2 Te at 1.88 to 2.10 Å (of which 1 Te is now 2.48 Å away). At a charge of −1, it has 1 Te at 1.97 Å, where O had 2 Te at 1.88 to 2.10 Å (of which 1 Te is now 2.59 Å away), and lies 0.3 Å off the site.", "With self-interaction taken out, the study in r²SCAN traps an electron 1.63 eV from the conduction-band bottom, at a charge of 0. Methods can differ by half an eV or more on such a carrier, even on one structure.", "HSE06 often makes so wide a gap too narrow, by a few tenths of an eV or, in the widest, by over 2 eV, so levels may lie further from one edge or both than is given, and one just inside the true gap may be missed.", "The remaining notes are on the crystal's structure and ground state.", "Only estimates put some other structures of this formula higher, so one may still be lower. They rest partly on a stored DFT result in our DFT code's r²SCAN+D4, shifted by a fit to the scale of our DFT code's r²SCAN+rVV10, and partly on a structure that a learned potential relaxed, and DFT didn't."], "on_the_method": {"known_error": "Twenty donors' levels were 0.13 eV from measured ones on average, but the eight deeper than 0.1 eV were 0.3 off and the worst 1.2."}}, "run_times": {"this_property": ["Our DFT code, r²SCAN single point (40 atoms, 24 k-points): 26 s on 4 vCPUs (AMD EPYC).", "Our DFT code, r²SCAN single point (40 atoms, 96 k-points): 20 s on 16 vCPUs (AMD EPYC).", "Our DFT code, r²SCAN single point with band energies, 4 runs (40 atoms): from 10 s (24 k-points, bands at 7 k-points) to 26 s (24 k-points, bands at 44 k-points) on 16 vCPUs, summing to 62 s.", "Our DFT code, HSE06 single point with band energies (40 atoms, 18 k-points, bands at 2 k-points): 4.5 min on 16 vCPUs (Intel Xeon).", "Our DFT code, r²SCAN DFPT Γ-point phonons, permittivity and Born charges with their ground state (40 atoms, 24 k-points, further k-points of its own for the field's response): 4.7 min on 16 vCPUs (Intel Xeon).", "pydefect, finite-size charge corrections, 22 runs: 2 to 4 s each on 4 vCPUs (AMD EPYC), summing to 49 s.", "Its runs, timed or not, include those on the perfect crystal, and the semilocal search for the defect's structures."]}}